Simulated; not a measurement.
{"formula": "ZnF2", "space_group": "P4_2/mnm", "property": "the elastic constants, and the bulk, shear and Young's moduli, in a hybrid", "method": {"name": "small strains in a hybrid, starting from the crystal as relaxed in r²SCANh", "program": "dft", "run_in": "r²SCANh", "as_run": ["The DFT code strained the relaxed crystal in r²SCANh. Its stresses are corrected for a coarse k-mesh by runs of r²SCAN."], "in_general": "The crystal is strained slightly along each independent direction, in the hybrid that relaxed it and its own magnetic order. Each cell's atoms are relaxed on a coarse k-mesh, and r²SCAN's change of stress on a fine one corrects for that, except in a magnetic or correlated insulator, or where a strain nearly closes r²SCAN's gap. The moduli are Hill's means at 0 K. The DFT code relaxes the crystal and each strained cell's atoms, and gives the stresses. Our own scripts combine them and fit the constants."}, "notes": ["The DFT code strained the relaxed crystal in r²SCANh. Its stresses are corrected for a coarse k-mesh by runs of r²SCAN."], "caution": "Some of these results are doubtful; see the notes after them.", "values": {"bulk_modulus_in_GPa": 120, "shear_modulus_in_GPa": 39, "Young's_modulus_in_GPa": 105}, "structure": {"cell": {"a": 4.693, "c": 3.12}, "sites": [["Zn", "2a", 0, 0, 0], ["F", "4f", 0.3033, 0.3033, 0]], "relaxed_in": "r²SCANh", "starting_structure": "a measured one from the Crystallography Open Database"}, "notes_on_the_results": {"notes": ["Elastic constants in GPa (atoms relaxed under strains of about 1%, x along a and y in the plane of a and b): C₁₁ = 136, C₁₂ = 108, C₁₃ = 98.7, C₃₃ = 211, C₄₄ = 39.2, C₆₆ = 88.1.", "A polycrystal, by Hill's mean: bulk modulus 120 GPa, shear modulus 38.7 GPa, Young's modulus 105 GPa, Poisson's ratio 0.35. The crystal is so anisotropic that the mean is only a rough guide, since Reuss's and Voigt's bounds put the shear modulus between 32.2 and 45.1 GPa.", "Held at the hybrid's lattice and not its own, and with its atoms relaxed, r²SCAN gives a bulk modulus of 121 GPa and a shear modulus of 36.0 GPa."]}, "run_times": {"this_calculation": ["r²SCAN relaxation in a fixed cell for the elastic constants, 5 runs (6 atoms, 250 k-points): from 5 s (3 steps) to 15 s (5 steps) on 4 vCPUs (AMD EPYC), summing to 53 s.", "r²SCANh relaxation in a fixed cell for the elastic constants, 4 runs (6 atoms, 54 k-points): from 10 s (2 steps) to 37 s (5 steps) on 16 vCPUs (AMD EPYC), summing to 88 s.", "r²SCAN single point for the elastic constants, 8 runs (6 atoms): from 2 s (54 k-points) to 3 s (250 k-points) on 4 vCPUs (AMD EPYC), summing to 20 s.", "Together these used 28 vCPU-minutes."]}}